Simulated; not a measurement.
{"fragment": "MoF2", "formula": "MoF2", "covered_by": "F*, 4 in the cell, or 3.6 a nm²", "face": "Mo(110)", "about": "Part of a network of reactions for the thermal atomic layer deposition of Mo on itself. The slab was cut from the crystal at rev-vdW-DF2's lattice (a = 3.149 Å), and is 6.7 Å thick, with its lowest 50% of atoms held. In rev-vdW-DF2's tests of this slab with Cl, CO and an adatom, a finer k-mesh than the energies' moved an energy of adsorption by up to 0.03 eV (1.5%), a wider cell (where the site was the same) by 0.02 eV (0.8%), and more held layers by 0.02 eV (0.9%), where the percentages are of those energies' mean size. ", "method": "Plane-wave PAW DFT in our DFT code. rev-vdW-DF2 made the structures and vibrations, from starts that learned potentials proposed, and r²SCAN+rVV10, optB88-vdW and RPBE are single points on those structures. optB88-vdW is close kin to rev-vdW-DF2, so their agreement shows little. RPBE has no dispersion, so it binds large fragments too weakly, to the slab and to each other. A star marks what is adsorbed. Energies are electronic, with no zero-point energy unless they say so. PET-MAD ran with D3 dispersion. The slab is Mo64, with its lowest 32 atoms held, in a cell of 1.12 nm² by 22.5 Å, with a dipole correction. Its k-mesh is 2×2 shifted for structures and 3×3 for energies, which are extrapolated from a Gaussian smearing of 0.2 eV. Each energy had a search for lower electronic states. rev-vdW-DF2's also tested for a magnet, and the other methods have spin only where it found one. In a bond or a structure the slab's atoms are marked (s) and the layer's (l), and z is from the slab's highest atom under the layer alone. Atoms count as bonded within 1.22 times the sum of their covalent radii plus 0.1 Å, and hollows of different stacking aren't told apart. Wavenumbers are with the slab held still, so by the reduced mass the stretch of a bond to one of its atoms is too low, by up to about half where that atom is much the lighter. The layer is held still too, so the stretch of a heavy atom's bond to one of its light atoms can be several times too low. The layer's copies are spectators, and whatever the equation names is added to them. Every structure has that same count, which stay whole on the slab but are arranged anew, and its energy is taken against the layer alone, as its own search arranged it, which needn't be the lowest way. What is added can squeeze the spectators into the rest of a small cell, which can cost more than on a wide face at this coverage. Only a metal atom that is added, bare or in a complex, may bond to spectators, and not if one of its ligands is their like. Any other bond to one counts as another species, and so as another step. Whether such a layer would form, or last at a process's temperature, isn't tested here.", "the_layer_alone_in_rev-vdW-DF2": {"copies_by_their_bonds": {"F to 3 Mo": 4}}, "known_errors": ["Against 9 binding energies of H, O and small molecules on Ru, Rh and Ir, derived from measurements, the mean absolute error was 0.33 eV (29% of the mean size) in rev-vdW-DF2, 0.49 (43%) in r²SCAN+rVV10, 0.33 (29%) in optB88-vdW and 0.29 (25%) in RPBE. In rev-vdW-DF2, all of them were too strong. RPBE's error is mostly that of NH₃ and two alkanes, which it binds too weakly or not at all. In rev-vdW-DF2, 7 differences between them of over 0.2 eV (0.61 on average) were 25% off, and 100% had the right sign. So rev-vdW-DF2 missed our pass mark (0.2 eV and 25%, with differences under 50% off and 85% right in sign). Trends between faces are barely tested. No measured case had a halogen, a precursor or a large ligand, or was on Mo or a compound.", "In all 26 whole reactions that were checked against tabulated enthalpies (of metal halides, carbonyls and RuO₄), all four methods put the way from the gaseous precursor to the film too far uphill, by a mean 1.6 to 1.9 eV a molecule (47% to 57% of the mean size). Their spread doesn't show this error, and how it's shared among the steps is unknown.", "That check is of clean faces. Among spectators only two values were checked, water's binding among O on Ru and CO's barrier to burning among O on Rh (with 0.44 of a layer, against the measured 0.5), and the mean absolute error was 0.18 eV (20% of the mean size) in rev-vdW-DF2, 0.33 (37%) in r²SCAN+rVV10, 0.18 (21%) in optB88-vdW and 0.27 (30%) in RPBE. These are too few for a pass.", "A lower arrangement may exist. A fragment that is no step's reactant has seldom had such a start.", "Of 161 random states and tops on covered faces, a search twice as long from another seed found one lower by over 0.1 eV for 29 (18%), by 1.12 eV at most, and only a higher one for 25. It found one for 1 of the 2 that had none.", "In 14 random cases with no spin in the narrower cells, VASP's r²SCAN+rVV10 gave the saddles' heights over their two ends within 0.008 eV of this program's on average (1.0% of their mean size), and 0.04 eV at worst."], "search": "The learned potential PET-MAD relaxed 56 starts, and then 32 changes to the lowest. Some were set aside, as it broke up (10 starts); it bonded to a spectator (3 starts). Another learned potential relaxed the lowest again. DFT relaxed 4 of the proposed structures.", "reaction": "Mo(solid) + 2 HF(g) → MoF2* + H2(g)", "its_energy_eV": {"covered": {"rev-vdW-DF2": -1.97, "r²SCAN+rVV10": -2.25, "optB88-vdW": -2.22, "RPBE": -1.46, "range": "0.79 eV, 40% of their mean size (0.28 eV without RPBE)", "signs": "agree"}, "clean": {"rev-vdW-DF2": -1.92, "r²SCAN+rVV10": -2.14, "optB88-vdW": -2.18, "RPBE": -1.42}}, "rise_from_the_clean_face_eV": {"rev-vdW-DF2": -0.05, "r²SCAN+rVV10": -0.12, "optB88-vdW": -0.05, "RPBE": -0.04, "range": "0.08 eV, of values near zero (0.07 eV without RPBE)", "signs": "agree"}, "in_rev-vdW-DF2": {"bonded": "Mo to 4 Mo; F to 1 Mo (×2)", "bonded_on_the_clean_face": "Mo to 4 Mo; F to 1 Mo (×2)", "bonds_to_the_slab_Å": {"Mo1–Mo(s)": [2.47, 2.49, 2.86, 2.89], "F2–Mo(s)": [2.21], "F3–Mo(s)": [2.23]}, "own_bonds_Å": {"Mo1–F2": 2.0, "Mo1–F3": 2.0}, "bader_charge_e": -0.72, "bader_charges_e": {"Mo1": 0.67, "F2": -0.7, "F3": -0.7}, "work_function_eV": {"the_layer_alone": 4.9, "with_it": 4.83}, "wavenumbers_cm-1": "98 104 142 189 202 221 257 468 501", "to_the_nearest_spectators_Å": ["F3–F(l) 3.42", "F2–F(l) 3.50", "Mo1–F(l) 4.94"], "structure_Å": "Mo1 0.00 0.00 1.86; F2 -1.62 1.11 2.25; F3 1.61 -1.11 2.27; Mo(s) -0.88 -1.29 -0.05; Mo(s) -1.81 1.35 0.06; Mo(s) 1.85 -1.25 0.06; Mo(s) 0.95 1.30 -0.04; F(l) 4.34 -2.99 1.45; F(l) -4.69 -0.40 1.48; F(l) -1.54 -4.68 1.45"}, "run_times": ["a search for a fragment's layers with the learned potential PET-MAD (90 atoms): 5,253 s on 16 vCPUs (AMD EPYC).", "anneals by molecular dynamics, and relaxations with a learned potential, and not DFT (68 atoms): 145 s on one shared H100.", "relaxations with a learned potential, and not DFT, 2 runs (68 to 71 atoms): 1 to 2 s each on one shared H100.", "rev-vdW-DF2 relaxation of a slab in our DFT code, 9 runs (68 to 71 atoms): 33 to 292 s each on 16 vCPUs (AMD EPYC, Intel Xeon).", "rev-vdW-DF2 single point on a slab in our DFT code, with a search for lower electronic states, 3 runs (68 to 71 atoms): 19 to 288 s each on 16 vCPUs (AMD EPYC).", "a search for a fragment's poses with the learned potential PET-MAD (67 atoms): 107 s on 16 vCPUs (AMD EPYC).", "a search for a fragment's poses among spectators with the learned potential PET-MAD (71 atoms): 201 s on 16 vCPUs (Intel Xeon).", "r²SCAN+rVV10 single point on a slab in our DFT code, with a search for lower electronic states, 2 runs (68 to 71 atoms): 121 to 150 s each on 16 vCPUs (AMD EPYC).", "optB88-vdW single point on a slab in our DFT code, with a search for lower electronic states, 2 runs (68 to 71 atoms): 44 to 89 s each on 16 vCPUs (AMD EPYC).", "RPBE single point on a slab in our DFT code, with a search for lower electronic states, 2 runs (68 to 71 atoms): 31 to 145 s each on 16 vCPUs (AMD EPYC, Intel Xeon).", "rev-vdW-DF2 force constants of an adsorbate by finite differences in our DFT code (71 atoms): 490 s on 16 vCPUs (Intel Xeon)."]}